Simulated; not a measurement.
{"formula": "Ge2SeS", "space_group": "P2_1/m", "property": "core-level shift in X-ray photoemission", "of": {"line": "Se 3d", "reference": "2H-NbSe₂, in space group 194"}, "method": {"name": "r²SCAN without spin–orbit coupling, with a core electron taken out of one atom in a supercell of 48 atoms, and the valence electrons relaxed (ΔSCF). Our own script subtracts the reference crystal's result", "program": "VASP 6.6.1, with our DFT code and pydefect 0.10.1 for a charged supercell's images", "known_error": "In our tests on 31 lines of mostly covalent crystals with a gap and no oxygen or halogen, it missed the measured shifts by 0.3 eV on average, usually too high, and by about 0.9 in diamond, AlN and ZnS, while in ionic oxides most shifts were about 1 eV too high."}, "notes": ["The hole leaves the supercell charged. The screening part includes a correction of +0.17 eV for its periodic images, with the electrons' permittivity of 11.4 to 12.4 that our DFT code gives in r²SCAN.", "Counted from the valence band's top, as the known error's measurements of such crystals are too, a shift tells as much of that top as of the atom's charge. Counted from the Fermi level, as most spectra are, the line would lie higher by up to that top's real distance from the conduction band. The top is r²SCAN's, whose error differs between kinds of state, so a small shift between two crystals with unlike tops may be the functional's.", "A positive shift is a higher binding energy than the reference's. The initial-state part is from the level's depth in the ground state, and the screening part is positive where the hole is screened less well than in the reference. Satellites, vibrations and surfaces are left out.", "The level's depth is from the crystal's own cell, and the screening part from two runs of the supercell with the same settings, with the hole and without. There the hole's atom is a species of its own, and the others may have softer PAW files.", "The reference was calculated at its measured structure.", "The remaining notes are on the crystal's structure and ground state.", "The gap in r²SCAN+rVV10 is typically 20 to 30% too narrow, by our tests."], "structure": {"cell": {"a": 4.499, "b": 3.708, "c": 10.725, "beta": 90.54}, "sites": [["Ge", "2e", 0.1103, 0.25, 0.3669], ["Ge", "2e", 0.3631, 0.25, 0.8847], ["Se", "2e", 0.5082, 0.25, 0.6536], ["S", "2e", 0.9856, 0.25, 0.1462]], "relaxed_in": "r²SCAN+rVV10", "starting_structure": "an ordered model of a disordered alloy, made by putting other elements into a structure from the Materials Project or the Crystallography Open Database and relaxing it with the learned potential PET-OMat"}, "values": {"binding_energy_from_the_valence_band_top_eV": 53.78, "binding_energy_shift_eV": 0.68, "initial_state_part_eV": 0.42, "screening_part_eV": 0.26, "counted_from": "the valence band's top", "reference_counted_from": "the Fermi level"}, "ground_state": {"method": "r²SCAN+rVV10", "program": "our DFT code", "energy_above_hull_meV_per_atom": 30, "magnetic_order": "none"}, "run_times": {"this_property": ["Our DFT code, r²SCAN DFPT permittivity and Born charges with their ground state (8 atoms, 100 k-points, 480-point k-mesh for the density and further k-points of its own for the field's response): 68 s on 16 vCPUs (AMD EPYC).", "pydefect, image-charge correction: 2 s on 4 vCPUs (AMD EPYC).", "Its runs, timed or not, include those on its reference."]}}